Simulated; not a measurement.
{"formula": "MgCd2OsO6", "space_group": "P2_1/c", "property": "electric field gradients and quadrupole couplings", "method": {"name": "r²SCAN", "program": "dft", "known_error": "These runs use the DFT code's usual PAW data, as the ground state did."}, "notes": ["The gradients are for atoms at rest. Vzz is the tensor's principal value of largest size. A coupling is the size of eQVzz/h, for the isotope's tabulated quadrupole moment Q (Stone, IAEA, INDC(NDS)-0833, 2021). A site's number counts its element's sites in the structure's order.", "Spin–orbit coupling is left out, which can move the gradients at and beside Os. In our tests it moved some heavy elements' by next to nothing, and Bi's in Bi₂Se₃ by over half.", "We haven't compared a gradient at Os with measurement, so the known error doesn't cover it.", "The gradient at Os depends on how its open d shell is filled, which spin–orbit coupling, left out here, can change. In our tests on four salts of Fe with nearly degenerate d orbitals, the splittings were mostly 1.6 to 3 times too large.", "The remaining notes are on the crystal's structure and ground state.", "The magnetic orders were compared without spin–orbit coupling, which is strong on Os, and can change which is lowest.", "r²SCAN can choose the wrong magnetic order, or give one to a crystal that really has none."], "caution": "Some of these results are doubtful; see the notes after them.", "values": {"sites": {"Mg": {"Vzz_1e21_V_per_m2": -0.99, "asymmetry": 0.2, "isotope": "25Mg", "quadrupole_coupling_size_MHz": 4.75, "highest_NQR_line_MHz": 1.41}, "Cd": {"Vzz_1e21_V_per_m2": -5.06, "asymmetry": 0.36}, "Os": {"Vzz_1e21_V_per_m2": -18.3, "asymmetry": 0.47, "Vzz_axis": "towards a neighbouring O", "isotope": "189Os", "quadrupole_coupling_size_MHz": 380, "highest_NQR_line_MHz": 197}, "O1": {"Vzz_1e21_V_per_m2": 3.28, "asymmetry": 0.26, "isotope": "17O", "quadrupole_coupling_size_MHz": 2.03, "highest_NQR_line_MHz": 0.601}, "O2": {"Vzz_1e21_V_per_m2": 4.81, "asymmetry": 0.03, "isotope": "17O", "quadrupole_coupling_size_MHz": 2.98, "highest_NQR_line_MHz": 0.894}, "O3": {"Vzz_1e21_V_per_m2": 3.49, "asymmetry": 0.93, "isotope": "17O", "quadrupole_coupling_size_MHz": 2.16, "highest_NQR_line_MHz": 0.577}}}, "structure": {"cell": {"a": 5.376, "b": 5.499, "c": 9.401, "beta": 125.55}, "sites": [["Mg", "2a", 0, 0, 0], ["Cd", "4e", 0.2649, 0.0475, 0.7479], ["Os", "2d", 0.5, 0, 0.5], ["O", "4e", 0.1544, 0.0292, 0.2621], ["O", "4e", 0.2686, 0.7006, 0.0568], ["O", "4e", 0.3659, 0.2194, 0.0558]], "relaxed_in": "r²SCAN", "starting_structure": "a calculated one from the Alexandria database"}, "ground_state": {"method": "r²SCAN", "program": "dft", "energy_above_hull_meV_per_atom": 0, "magnetic_order": "antiferromagnetic"}, "notes_on_the_results": {"notes": ["By Löwdin's projections in the DFT code, Os's d orbitals hold 5.58 electrons, and dxy + dx²−y² − (dxz + dyz)/2 − dz² is −0.33, with z along the axis of Vzz. These counts move charge from anions to cations, so they compare only between sites with like neighbours, and to about 0.03 electron. A positive imbalance makes Vzz more positive, but uneven p orbitals, which aren't counted, often outweigh it.", "The gradients are those of the magnetic state, whose order, uneven filling of the orbitals or slight distortion can give a site a gradient or an asymmetry that the structure's symmetry forbids. Where it makes a site's atoms differ, the largest is given. Vzz runs from −18.3 to −17.2 at Os, from −0.99 to −0.86 at Mg, from −5.06 to −4.85 at Cd, from +3.07 to +3.28 at O1 and from −3.42 to +3.49 at O3. An NQR line leaves out the hyperfine field of that order, which would split it.", "Where the asymmetry is near 1, Vzz's sign and axis say little.", "The remaining notes are on the crystal's structure and ground state.", "Against the structure on which the magnetic orders were first compared, the lowest one's relaxation strains the crystal by up to 1.2% and shifts atoms by up to 0.09 Å.", "The ground state's band edges weren't searched for again with spin–orbit coupling, so its gap with that may be too wide.", "Without a U, the gap in r²SCAN of a compound with moments on an open d shell can be several times too narrow."]}, "run_times": {"this_property": ["r²SCAN single point with electric field gradients (40 atoms, 240 k-points, spin-polarised): 6.6 min on 16 vCPUs (Intel Xeon).", "r²SCAN single point (40 atoms, 240 k-points, spin-polarised): 4.9 min on 16 vCPUs (Intel Xeon).", "Together these used 3.1 vCPU-hours."]}}